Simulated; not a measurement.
{"formula": "AcAlOsO6", "space_group": "P312", "property": "band gap", "method": {"name": "HSE06, without phonons or spin–orbit coupling", "program": "dft", "known_error": "In our one test on a magnet of a 4d or 5d metal HSE06's gap was about 2 eV wider than the measured one, and in 44 magnetic insulators of 3d metals it missed by 0.7 eV on average."}, "notes": ["Whether the gap is direct is judged in the zone of the magnetic cell, which is 4 times as large as the crystal's primitive cell and folds its bands.", "Spin–orbit coupling, which is left out, may change this gap.", "The remaining notes are on the crystal's structure and ground state.", "The magnetic orders were compared without spin–orbit coupling, which is strong on Os, and can change which is lowest.", "r²SCAN can choose the wrong magnetic order, or give one to a crystal that really has none."], "caution": "Some of these results are doubtful; see the notes after them.", "values": {"band_gap_eV": 1.55, "gap_type": "indirect, but nearly direct", "least_direct_gap_eV": 1.56, "band_gap_with_spin_orbit_eV": null}, "structure": {"cell": {"a": 5.09, "c": 5.349}, "sites": [["Al", "1a", 0, 0, 0], ["Ac", "1d", "1/3", "2/3", 0.5], ["Os", "1e", "2/3", "1/3", 0], ["O", "6l", 0.331, 0.0511, 0.7996]], "relaxed_in": "r²SCAN", "starting_structure": "a calculated one from the Alexandria database"}, "ground_state": {"method": "r²SCAN", "program": "dft", "energy_above_hull_meV_per_atom": 20, "band_gap_eV": 0.37, "band_gap_with_spin_orbit_eV": 0.36, "magnetic_order": "antiferromagnetic"}, "notes_on_the_results": {"notes": ["HSE06 can hold up moments and open a false gap in a compound of a 4d or 5d metal that is really a metal, as many ruthenates and molybdates are.", "HSE06 with spin–orbit coupling isn't set up here for magnets. The change that the coupling makes in r²SCAN would leave a gap of 1.54 eV, but what it does to this partly filled shell there needn't hold in HSE06.", "The remaining notes are on the crystal's structure and ground state.", "In its magnetic order, a distortion strains the crystal by up to 2.4% and shifts atoms by up to 0.07 Å, which is averaged out in the structure that is given.", "The ground state's band edges weren't searched for again with spin–orbit coupling, so its gap with that may be too wide."]}, "run_times": {"this_property": ["HSE06 single point with band energies (36 atoms, 9 k-points, bands at 2 k-points, spin-polarised): 67 s on 32 vCPUs (AMD EPYC)."]}}